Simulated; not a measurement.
{"formula": "C18H15Cl2N3O2", "space_group": "P-1", "property": "orbital make-up of the electronic states", "method": {"name": "r²SCAN+rVV10, with Löwdin's projections of the states", "program": "our DFT code", "known_error": "In our tests on 61 crystals, our DFT code and VASP agreed within 0.05 eV on a centre and 1 point on a share nine times in ten, but another choice of orbitals often changes a share by 10 to 60% of itself, and typically moves a centre by 0.1 eV, or by 0.3 for an early metal's d and 0.7 for a metal's p."}, "notes": ["Our DFT code projects the states on free atoms' orbitals, made orthogonal by Löwdin's method, and our own script averages over energy, so counts and shares are approximate.", "A shell's centre is the mean energy of the middle 80% of its filled states, over all its element's atoms, and its marks are the means around their 10% and 90% points. Its count includes its share of the bonds, so a formally empty shell has one too.", "Energies are from the valence-band top, and states are counted down to −12 eV. A shell may have gaps between its marks, so its centre is a mean and needn't be a level. Weight in a distant band can pull a mark far out, and the centre too.", "The shares of the highest filled and the lowest empty state are means over any states that are degenerate with them. Those within 0.3 eV can differ, since a flatter band nearby can outweigh that state.", "The rest of the states lies in shells that aren't named, such as most elements' outer s, or in no orbital, as between the atoms.", "The remaining notes are on the crystal's structure and ground state.", "In a crystal of molecules, the gap in r²SCAN+rVV10 was typically 35 to 45% narrower than by G₀W₀ in our tests."], "caution": "Some of these results are doubtful; see the notes after them.", "values": {"filled_shells": {"C 2p": {"electrons_per_atom": 2.7, "centre_eV": -5.17, "lower_mark_eV": -9.5, "upper_mark_eV": -1.2}, "H 1s": {"electrons_per_atom": 0.6, "centre_eV": -5.81, "lower_mark_eV": -9.6, "upper_mark_eV": -3.4}, "O 2p": {"electrons_per_atom": 4.6, "centre_eV": -3.93, "lower_mark_eV": -8.1, "upper_mark_eV": -0.7}, "N 2p": {"electrons_per_atom": 3.1, "centre_eV": -5.44, "lower_mark_eV": -10.3, "upper_mark_eV": -0.6}, "Cl 3p": {"electrons_per_atom": 5.1, "centre_eV": -3.49, "lower_mark_eV": -6.7, "upper_mark_eV": -1.6}}, "shares_within_0.3_eV_of_the_valence_band_top_percent": {"N 2p": 35, "C 2p": 32, "O 2p": 27, "H 1s": 2, "Cl 3p": 1, "the rest": 3}, "shares_within_0.3_eV_of_the_conduction_band_bottom_percent": {"C 2p": 64, "N 2p": 21, "H 1s": 4, "O 2p": 4, "Cl 3p": 1, "the rest": 7}, "shares_of_the_highest_filled_state_percent": {"N 2p": 36, "C 2p": 33, "O 2p": 25, "H 1s": 2, "Cl 3p": 1, "the rest": 3}, "shares_of_the_lowest_empty_state_percent": {"C 2p": 59, "N 2p": 25, "H 1s": 5, "O 2p": 4, "Cl 3p": 1, "the rest": 7}}, "structure": {"cell": {"a": 7.718, "b": 8.976, "c": 13.202, "alpha": 74.24, "beta": 78.9, "gamma": 73.05}, "sites": [["C", "2i", -0.0037, 0.0189, 0.3443], ["C", "2i", 0.0279, 0.2973, 0.8404], ["C", "2i", 0.0338, 0.1421, 0.374], ["C", "2i", 0.0714, 0.2351, 0.0299], ["C", "2i", 0.0699, 0.7363, 0.3248], ["C", "2i", 0.0842, 0.7414, 0.213], ["C", "2i", 0.1158, 0.8667, 0.355], ["C", "2i", 0.1957, 0.1133, 0.4155], ["C", "2i", 0.2077, 0.3325, 0.8013], ["C", "2i", 0.2261, 0.7964, 0.1359], ["C", "2i", 0.2776, 0.8433, 0.3963], ["C", "2i", 0.3191, 0.9643, 0.426], ["C", "2i", 0.3322, 0.7448, 0.9556], ["C", "2i", 0.3548, 0.6089, 0.9177], ["C", "2i", 0.3829, 0.3316, 0.2013], ["C", "2i", 0.4076, 0.195, 0.1639], ["C", "2i", 0.4499, 0.8445, 0.9141], ["C", "2i", 0.4961, 0.5719, 0.8388], ["H", "2i", -0.0169, 0.2371, 0.1047], ["H", "2i", 0.0261, 0.5684, 0.5476], ["H", "2i", 0.0643, 0.7425, 0.6347], ["H", "2i", 0.1611, 0.1149, 0.0333], ["H", "2i", 0.1534, 0.3199, 0.0178], ["H", "2i", 0.1966, 0.4604, 0.7887], ["H", "2i", 0.226, 0.2079, 0.4401], ["H", "2i", 0.2586, 0.3005, 0.7255], ["H", "2i", 0.2648, 0.5306, 0.9523], ["H", "2i", 0.3086, 0.2665, 0.856], ["H", "2i", 0.2709, 0.3631, 0.2614], ["H", "2i", 0.318, 0.1157, 0.196], ["H", "2i", 0.4468, 0.9403, 0.457], ["H", "2i", 0.431, 0.9516, 0.9419], ["H", "2i", 0.5132, 0.4659, 0.8098], ["O", "2i", 0.0075, 0.5, 0.6196], ["O", "2i", 0.3565, 0.8415, 0.1454], ["N", "2i", 0.026, 0.629, 0.4049], ["N", "2i", 0.0419, 0.7164, 0.0558], ["N", "2i", 0.1913, 0.7821, 0.0378], ["Cl", "2i", 0.2098, 0.9462, 0.703], ["Cl", "2i", 0.4317, 0.6576, 0.4129]], "relaxed_in": "r²SCAN+rVV10", "starting_structure": "a measured one from the Crystallography Open Database"}, "ground_state": {"method": "r²SCAN+rVV10", "program": "our DFT code", "energy_above_hull_meV_per_atom": 342, "magnetic_order": "none"}, "notes_on_the_results": {"notes": ["What a shell has below the lowest energy that is counted, as in the 2s bands of N, O and F, is left out, so its count can be short. That limit may run through a band here, so the marks and centres of N 2p may depend on it.", "The remaining notes are on the crystal's structure and ground state.", "Its volume ends 5% smaller than in the measured structure from which it began. The calculation leaves out thermal and zero-point expansion."]}, "run_times": {"this_property": ["Our DFT code, r²SCAN+rVV10 single point with density of states (80 atoms, 36 k-points, 280-point k-mesh for the density of states): 5.2 min on 16 vCPUs (Intel Xeon)."]}}